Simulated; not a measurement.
{"formula": "CaRu2As2", "space_group": "I4/mmm", "property": "Raman spectrum", "method": {"name": "harmonic modes at Γ, from force constants by perturbation theory in r²SCAN", "program": "The DFT code, with our own scripts for the modes and their symmetries", "known_error": "In our tests on 8 metals, half of 23 measured Raman lines were met within 2.1%, but three were 13 to 15% off."}, "notes": ["Only a few kinds of bond are examined in naming a mode's motion, so it may also stretch others.", "The lines' areas aren't calculated.", "The k-points can move a metal's low modes far: in our tests a denser mesh raised one by half in one metal, and made a large imaginary one real in another."], "caution": "Some of these results are doubtful; see the notes after them.", "structure": {"cell": {"a": 4.179, "c": 10.365}, "sites": [["Ca", "2a", 0, 0, 0], ["Ru", "4d", 0, 0.5, 0.25], ["As", "4e", 0, 0, 0.3664]], "relaxed_in": "r²SCAN", "starting_structure": "a calculated one from the Materials Project"}, "values": {"lines_allowed_by_symmetry": 4, "strongest_line_cm-1": null, "strongest_line_percent_of_area": null, "strongest_line_efficiency_1e-9_per_cm_per_sr": null, "total_efficiency_1e-9_per_cm_per_sr": null, "lines": [{"frequency_cm-1": 144, "symmetry": "B1g", "kinetic_energy_and_motion": "Ru 100%"}, {"frequency_cm-1": 153, "symmetry": "Eg", "kinetic_energy_and_motion": "As 63%, Ru 37%"}, {"frequency_cm-1": 253, "symmetry": "A1g", "kinetic_energy_and_motion": "As 100%"}, {"frequency_cm-1": 279, "symmetry": "Eg", "kinetic_energy_and_motion": "Ru 63%, As 37%; stretches Ru–As"}], "optical_modes_by_where_symmetry_allows_them": {"Raman": "A1g + B1g + 2Eg", "infrared": "2A2u + 2Eu"}}, "ground_state": {"method": "r²SCAN", "program": "dft", "energy_above_hull_meV_per_atom": 0, "magnetic_order": "none"}, "notes_on_the_results": {"notes": ["In r²SCAN the crystal has no gap, so any laser would be in resonance.", "A separate calculation of its harmonic spectrum, by frozen waves, found no imaginary mode at its own wavevectors."]}, "run_times": {"this_property": ["r²SCAN DFPT Γ-point phonons with their ground state (5 atoms, 972 k-points): 2.2 min on 16 vCPUs (AMD EPYC)."]}}